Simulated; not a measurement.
{"formula": "K3Pr2DyTe6", "space_group": "C2/m", "property": "electric field gradients and quadrupole couplings", "method": {"name": "r²SCAN+rVV10", "program": "our DFT code", "known_error": "In our tests on 74 crystals, 83 quadrupole couplings of various elements lay typically 10% from the measured ones, and within 25% four times in five, though small ones can be far off."}, "notes": ["The gradients are for atoms at rest. Vzz is the tensor's principal value of largest size. A coupling is the size of eQVzz/h, for the isotope's tabulated quadrupole moment Q (Stone, IAEA, INDC(NDS)-0833, 2021). A site's number counts its element's sites in the structure's order.", "Spin–orbit coupling is left out, which can move the gradients at and beside Te. In our tests it moved some heavy elements' by next to nothing, and Bi's in Bi₂Se₃ by over half.", "Any hyperfine field from the 4f moments of Pr and Dy is left out.", "The remaining notes are on the crystal's structure and ground state.", "Pr and Dy are calculated as trivalent, with their 4f electrons held in the core, so those moments and levels are left out. Their PAW files are pslibrary's, regenerated with an added f projector that was set by agreement with VASP.", "The gap in r²SCAN+rVV10 is typically 20 to 30% too narrow, by our tests.", "With spin–orbit coupling a gap in r²SCAN+rVV10 is usually too narrow, so it needn't be nearer the real one than the gap without.", "The ground state's values with spin–orbit coupling are our DFT code's without it, plus the changes that VASP finds in r²SCAN, since our DFT code can't add it with our PAW files that hold 4f electrons in the core."], "caution": "The crystal's structure or ground state is in some doubt; see the notes after the results.", "values": {"sites": {"K1": {"Vzz_1e21_V_per_m2": -0.8, "asymmetry": 0.35, "Vzz_axis": "at 42° to its shortest bond (to Te)", "isotope": "39K", "quadrupole_coupling_size_MHz": 1.17, "highest_NQR_line_MHz": 0.598}, "K2": {"Vzz_1e21_V_per_m2": -0.74, "asymmetry": 0.08, "Vzz_axis": "at 40° to its shortest bond (to Te)", "isotope": "39K", "quadrupole_coupling_size_MHz": 1.08, "highest_NQR_line_MHz": 0.541}, "Pr": {"Vzz_1e21_V_per_m2": null}, "Dy": {"Vzz_1e21_V_per_m2": null}, "Te1": {"Vzz_1e21_V_per_m2": 1.7, "asymmetry": 0.03}, "Te2": {"Vzz_1e21_V_per_m2": 1.6, "asymmetry": 0.06}}}, "structure": {"cell": {"a": 7.901, "b": 13.686, "c": 8.527, "beta": 108.01}, "sites": [["K", "2a", 0, 0, 0], ["K", "4g", 0, 0.3303, 0], ["Pr", "4h", 0, 0.1662, 0.5], ["Dy", "2d", 0, 0.5, 0.5], ["Te", "4i", 0.249, 0, 0.7177], ["Te", "8j", 0.2341, 0.338, 0.7167]], "relaxed_in": "r²SCAN+rVV10", "starting_structure": "a calculated one from the Alexandria database"}, "ground_state": {"method": "r²SCAN+rVV10", "program": "our DFT code", "energy_above_hull_meV_per_atom": 3, "magnetic_order_without_4f_moments": "none"}, "notes_on_the_results": {"notes": ["In 10²¹ V/m², Vzz comes out as +0.8 (asymmetry 0.04) at Pr and −0.75 (asymmetry 0.17) at Dy. That isn't given as a value, since the 4f electrons are frozen as a round shell, which leaves out their own gradient.", "The remaining notes are on the crystal's structure and ground state.", "The ground state's band edges weren't searched for again with spin–orbit coupling, so its gap with that may be too wide."]}, "run_times": {"this_property": ["Our DFT code, r²SCAN+rVV10 single point with electric field gradients (12 atoms, 100 k-points): 47 s on 16 vCPUs (Intel Xeon)."]}}